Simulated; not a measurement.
{"formula": "ScRhGe", "space_group": "P4/nmm", "property": "electric field gradients and quadrupole couplings", "method": {"name": "r²SCAN", "program": "dft", "known_error": "In our tests on 74 crystals, 83 quadrupole couplings of various elements lay typically 10% from the measured ones, and within 25% four times in five, though small ones can be far off."}, "notes": ["The gradients are for atoms at rest. Vzz is the tensor's principal value of largest size. A coupling is the size of eQVzz/h, for the isotope's tabulated quadrupole moment Q (Stone, IAEA, INDC(NDS)-0833, 2021)."], "caution": "Some of these results are doubtful; see the notes after them.", "structure": {"origin_choice": 2, "cell": {"a": 4.014, "c": 6.464}, "sites": [["Sc", "2c", 0.25, 0.25, 0.3105], ["Rh", "2a", 0.75, 0.25, 0], ["Ge", "2c", 0.25, 0.25, 0.7588]], "relaxed_in": "r²SCAN", "starting_structure": "a guess, made by putting other elements into a known structure and scaling its cell"}, "values": {"sites": {"Sc": {"Vzz_1e21_V_per_m2": -2.32, "asymmetry": 0.0, "Vzz_axis": "along c (towards a neighbouring Ge)", "isotope": "45Sc", "quadrupole_coupling_size_MHz": 12.4, "highest_NQR_line_MHz": 2.65}, "Rh": {"Vzz_1e21_V_per_m2": -0.32, "asymmetry": 0.0}, "Ge": {"Vzz_1e21_V_per_m2": -5.43, "asymmetry": 0.0, "isotope": "73Ge", "quadrupole_coupling_size_MHz": 25.8, "highest_NQR_line_MHz": 4.29}}}, "ground_state": {"method": "r²SCAN", "program": "dft", "energy_above_hull_meV_per_atom": 102, "magnetic_order": "none"}, "notes_on_the_results": {"notes": ["At Rh and Ge, a coarser mesh of k-points may change the gradient by up to a quarter, or by 0.04 × 10²¹ V/m² where it is small.", "The remaining notes are on the crystal's structure and ground state.", "The crystal's relaxation moved far from the starting structure.", "The crystal lies 102 meV per atom above another structure of this formula, one from the Materials Project in space group P-62m."]}, "run_times": {"this_property": ["r²SCAN single point with electric field gradients (6 atoms, 3,600 k-points): 22 s on 16 vCPUs (Intel Xeon).", "r²SCAN single point with electric field gradients (6 atoms, 1,694 k-points): 25 s on 4 vCPUs (Intel Xeon).", "Together these used 7.5 vCPU-minutes."]}}